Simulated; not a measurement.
{"formula": "NaCo2(SO3)2(OH)·H2O", "space_group": "P-1", "property": "refractive index and optical absorption", "method": {"name": "r²SCAN+U+rVV10 by independent particles, moved to HSE06's gap, without excitons, local fields, phonons or spin–orbit coupling", "program": "dft", "known_error": "We have no test on magnets, and in our tests on 54 other crystals with direct gaps over 1.2 eV, it missed the refractive index measured below the gap by 3% on average."}, "notes": ["In a magnet one shift for all transitions is crude, and those within an ion's own shell, which colour many such crystals, are missing. Local fields would lower the index and the absorption most for light polarised perpendicular to its layers. In our tests on four layered semiconductors, that index less the one within the layers was 0.2 to 0.6 too high, so a large birefringence may be half the real one, and a small one many times too small or of the wrong sign.", "The onsets share the error of HSE06's gap. In our tests on 44 magnetic insulators of 3d metals, HSE06 missed the measured gap, mostly an edge of absorption, by 0.7 eV on average, and was usually too wide.", "Coordinates of k are in the reciprocal axes of the conventional cell.", "The remaining notes are on the crystal's structure and ground state.", "In our tests on oxides, the gap in r²SCAN with a U missed measured ones by 0.5 eV on average, and was about as often too wide as too narrow.", "r²SCAN+U+rVV10 can choose the wrong magnetic order, or give one to a crystal that really has none."], "values": {"refractive_index_at_long_wavelengths": 1.71, "electronic_permittivity": 2.91, "refractive_index_at_589_nm": 1.73, "refractive_index_at_589_nm_by_polarisation": {"at 46° from b": 1.66, "at 39° from c": 1.75, "at 14° from a": 1.77}, "birefringence_at_long_wavelengths": 0.096, "birefringence_at_589_nm": 0.101, "abbe_number": 47, "onset_of_direct_absorption_at_1_per_μm_eV": 4.79, "onset_above_band_gap_eV": 0.3, "onset_of_direct_absorption_at_10_per_μm_eV": 6.51, "direct_absorption_at_589_nm_per_μm": 0, "efficiency_of_an_ideal_solar_cell_0.5_μm_thick_by_direct_absorption_percent": 0.0}, "structure": {"cell": {"a": 6.283, "b": 7.711, "c": 8.779, "alpha": 100.19, "beta": 109.44, "gamma": 112.18}, "sites": [["Na", "2i", 0.0752, 0.1807, 0.4131], ["Co", "1a", 0, 0, 0], ["Co", "1d", 0.5, 0, 0], ["Co", "2i", 0.3169, 0.8293, 0.3085], ["H", "2i", 0.0519, 0.5541, 0.771], ["H", "2i", 0.1147, 0.7116, -0.0029], ["H", "2i", 0.2002, 0.4495, 0.2258], ["S", "2i", 0.2527, 0.2573, 0.7993], ["S", "2i", 0.4352, 0.6938, 0.6531], ["O", "2i", 0.0172, 0.8359, 0.351], ["O", "2i", 0.09, 0.5135, 0.201], ["O", "2i", 0.2107, 0.8519, 0.0695], ["O", "2i", 0.2289, 0.0791, 0.8672], ["O", "2i", 0.2891, 0.2565, 0.2308], ["O", "2i", 0.3186, 0.741, 0.7727], ["O", "2i", 0.4121, 0.2592, 0.702], ["O", "2i", 0.4717, 0.8581, 0.5716]], "relaxed_in": "r²SCAN+U+rVV10 (U = 2.3 eV on Co)", "starting_structure": "a measured one from the Crystallography Open Database"}, "ground_state": {"method": "r²SCAN+U+rVV10", "program": "dft", "energy_above_hull_meV_per_atom": 78, "magnetic_order": "ferrimagnetic"}, "notes_on_the_results": {"notes": ["Every transition is moved up by 1.22 eV, which makes the least direct gap 4.65 eV, as in HSE06. The band gap in HSE06 is 4.49 eV, and without a phonon or the flip of a spin nothing is absorbed between the two.", "The transition across r²SCAN+U+rVV10's least direct gap, at the zone-boundary point k = (0.5, −0.5, 0), is weak: its Kane energy 2|p|²/m is 0.02 eV, as a mean over polarisations. The first transition at that point whose mean Kane energy is 1 eV or more lies 2.29 eV higher.", "Some polarisation reaches 1 per μm at 4.74 eV, and at 5.52 eV all of them do, a spread of 0.78 eV. The first polarisation lies at 22° from c and the last at 38° from b, 88° apart. In between, the strongest absorption falls back to 1.4 per μm, at 4.99 eV.", "Up to 12 eV, the mean ε₂, smoothed, has a peak of 2.9 at 8.1 eV.", "The remaining notes are on the crystal's structure and ground state.", "Its opposed Co moments are equal, as in an antiferromagnet, and it counts as ferrimagnetic only because no symmetry relates their sites."]}, "run_times": {"this_property": ["HSE06 single point with band energies (32 atoms, 3×3×3 k-mesh, bands at 7 k-points, spin-polarised): 2.6 min on 16 vCPUs (AMD EPYC).", "r²SCAN+U+rVV10 single point with independent-particle optics, 2 runs (32 atoms, 144 k-points, spin-polarised): 4.3 min (1 k-point for the optics, 67 empty bands) and 26 min (102 empty bands) on 16 vCPUs (AMD EPYC).", "Together these used 8.8 vCPU-hours."]}}